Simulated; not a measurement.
{"formula": "RbCdFe2Cl8", "space_group": "C2/m", "property": "magnetic ground state among collinear orders", "method": {"name": "r²SCAN+U+rVV10 (U = 2.5 eV on Fe)", "program": "dft", "known_error": "On oxides and halides with a U in our tests, it told rightly whether a magnet has a net moment or is an antiferromagnet in 158 of 184, missed measured ordered moments by 0.3 μB on average, and gave an order to 10 of 11 that really have none. Its competing phases and elements may have used any of our builds. Put on one zero, their energies agreed within 0.13 meV per atom in nine of ten, but about one magnetic run in fifty ended in another state."}, "notes": ["The moments are spins alone, and a site's is that within a sphere whose radius is about 0.4 of its atom's shortest bond.", "A label such as Cl1 counts that element's sites, in the structure's order."], "caution": "Some of these results are doubtful; see the notes after them.", "values": {"magnetic_order": "ferromagnetic", "kind_of_order_is_decided_in_this_method": false, "net_moment_μB_per_formula_unit": 9.0, "magnetisation_T": 0.31, "site_moments_μB": {"Fe": 3.71, "Cl1": 0.08, "Cl2": 0.11, "Cl3": 0.08}, "spin_polarisation_at_fermi_level_percent": -100, "whole_band_gap_of_the_insulating_spin_eV": 4.49, "list_of_orders": [{"order": "parallel spins", "energy_meV_per_magnetic_atom": 0}, {"order": "spins opposed in none of the Fe–Fe pairs at 4.84 Å, all at 5.39 Å and none at 5.80 Å", "energy_meV_per_magnetic_atom": 0.9}, {"order": "spins opposed in none of the Fe–Fe pairs at 4.84 Å, none at 5.39 Å and all at 5.80 Å", "energy_meV_per_magnetic_atom": 4.2}, {"order": "spins opposed in none of the Fe–Fe pairs at 4.84 Å, none at 5.39 Å and half at 5.80 Å", "energy_meV_per_magnetic_atom": 4.6}, {"order": "spins opposed in all of the Fe–Fe pairs at 4.84 Å, none at 5.39 Å and none at 5.80 Å", "energy_meV_per_magnetic_atom": 5.1}]}, "structure": {"cell": {"a": 10.063, "b": 7.207, "c": 9.322, "beta": 99.38}, "sites": [["Rb", "2a", 0, 0, 0], ["Cd", "2c", 0, 0, 0.5], ["Fe", "4i", 0.394, 0, 0.7153], ["Cl", "4i", 0.2565, 0, 0.4974], ["Cl", "4i", 0.3197, 0, 0.9263], ["Cl", "8j", 0.0328, 0.2488, 0.7114]], "relaxed_in": "r²SCAN+U+rVV10 (U = 2.5 eV on Fe)", "starting_structure": "a calculated one from the Alexandria database"}, "ground_state": {"method": "r²SCAN+U+rVV10", "program": "dft", "energy_above_hull_meV_per_atom": 83}, "notes_on_the_results": {"notes": ["By their coarse meshes of k-points, the list's energies can be several meV off.", "The polarisation is averaged over about 0.1 eV, and is negative since it favours the minority spin.", "The magnetic order is undecided, since the lowest states are too close to rank with confidence. One of them has opposed spins and no net moment, and the values are for another.", "This is the lowest state found from 18 collinear starts. The list's distances and energies, per Fe, are from rougher runs with fewer k-points, on the structure relaxed from parallel spins. With the full k-points, and relaxed only where that promised a gain, the best other state lies 1.1 meV per Fe higher. The list leaves out further states, from +5.7 up.", "The electrons with a U may settle in several states, and this is the lowest that a search found in this cell.", "The ground state's Fermi level lies about 0.1 eV above a gap of about 1.3 eV, with 1 electron between them for every 12 atoms, and about 0.1 eV below a gap of about 1.5 eV, with 1 hole between them for every 12 atoms. It is a half-metal, with its gap in the majority spin.", "The crystal comes out as a metal with its U, which suits insulators: a U favours moments, and an order of charges or orbitals that would open a gap can be missed."]}}